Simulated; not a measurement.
{"formula": "Na2Al2Se3S", "space_group": "C2", "property": "orbital make-up of the electronic states", "method": {"name": "r²SCAN+rVV10, with Löwdin's projections of the states", "program": "our DFT code", "known_error": "In our tests on 61 crystals, our DFT code and VASP agreed within 0.05 eV on a centre and 1 point on a share nine times in ten, but another choice of orbitals often changes a share by 10 to 60% of itself, and typically moves a centre by 0.1 eV, or by 0.3 for an early metal's d and 0.7 for a metal's p."}, "notes": ["Our DFT code projects the states on free atoms' orbitals, made orthogonal by Löwdin's method, and our own script averages over energy, so counts and shares are approximate.", "A shell's centre is the mean energy of the middle 80% of its filled states, over all its element's atoms, and its marks are the means around their 10% and 90% points. Its count includes its share of the bonds, so a formally empty shell has one too.", "Energies are from the valence-band top, and states are counted down to −17 eV. A shell may have gaps between its marks, so its centre is a mean and needn't be a level. Weight in a distant band can pull a mark far out, and the centre too.", "The shares of the highest filled and the lowest empty state are means over any states that are degenerate with them. Those within 0.3 eV can differ, since a flatter band nearby can outweigh that state.", "These states are calculated without spin–orbit coupling, which would split Se 4p.", "The remaining notes are on the crystal's structure and ground state.", "The gap in r²SCAN+rVV10 is typically 20 to 30% too narrow, by our tests."], "caution": "Some of these results are doubtful; see the notes after them.", "structure": {"cell": {"a": 11.161, "b": 6.575, "c": 6.498, "beta": 124.13}, "sites": [["Na", "4c", 0.1131, 0, 0.8555], ["Al", "4c", 0.1219, 0.5162, 0.3776], ["Se", "2a", 0, 0.325, 0], ["Se", "4c", 0.2502, 0.2656, 0.6936], ["S", "2b", 0, 0.6949, 0.5]], "relaxed_in": "r²SCAN+rVV10", "starting_structure": "a calculated one from the Open Quantum Materials Database"}, "values": {"filled_shells": {"Al 3p": {"electrons_per_atom": 1.7, "centre_eV": null, "lower_mark_eV": null, "upper_mark_eV": -1.2}, "Se 4p": {"electrons_per_atom": 4.8, "centre_eV": -1.48, "lower_mark_eV": -3.9, "upper_mark_eV": -0.3}, "S 3p": {"electrons_per_atom": 4.9, "centre_eV": -1.94, "lower_mark_eV": -4.4, "upper_mark_eV": -0.5}}, "shares_within_0.3_eV_of_the_valence_band_top_percent": {"Se 4p": 87, "S 3p": 9, "Al 3p": 2, "the rest": 2}, "shares_within_0.3_eV_of_the_conduction_band_bottom_percent": {"Se 4p": 5, "S 3p": 2, "Al 3p": 1, "the rest": 92}, "shares_of_the_highest_filled_state_percent": {"Se 4p": 81, "S 3p": 17, "the rest": 2}, "shares_of_the_lowest_empty_state_percent": {"Se 4p": 3, "S 3p": 1, "the rest": 96}}, "ground_state": {"method": "r²SCAN+rVV10", "program": "our DFT code", "energy_above_hull_meV_per_atom": 6, "magnetic_order": "none"}, "notes_on_the_results": {"notes": ["Part of Al 3p lies far down, among the s bands, which pull its lower mark down to −12.0 eV, and can pull its centre too, which comes out at −5.30 eV, so neither is given as a value.", "The rest of the states lies in shells that aren't named, such as most elements' outer s, or in no orbital, as between the atoms. At the conduction-band bottom it is so large that the named shells are a poor description. Most metals' empty p shells aren't projected on, so their neighbours' counts and shares take in part of that weight."]}, "run_times": {"this_property": ["Our DFT code, r²SCAN+rVV10 single point with density of states (8 atoms, 5×5×5 k-mesh, 11×11×11 k-mesh for the density of states): 21 s on 16 vCPUs (AMD EPYC)."]}}